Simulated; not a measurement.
{"formula": "Zr6FeAl2", "space_group": "P-62m", "property": "Bader charges", "method": {"name": "r²SCAN, with Bader's analysis of the density", "program": "our DFT code", "known_error": "In our tests on over 100 crystals, our DFT code's and VASP's mean charges of an element differed by 0.01 e in the median, and by about 0.3 e at most, in perchlorates, where our DFT code's match a calculation with all the electrons."}, "notes": ["A Bader charge is not an oxidation state: in a salt it's usually smaller, and in an alloy it also counts how the atoms share the space.", "Our own script averages the atoms' charges, and gives any maximum of the density on a bond between two like atoms of a non-metal or metalloid to those atoms.", "Electrons between the atoms, as in an electride, count as an atom's unless the density has a maximum there.", "The remaining notes are on the crystal's structure and ground state.", "r²SCAN puts the magnetic metals Cr, Fe and Co too low in energy beside many of their compounds, so one that has been made can seem unstable, most of all where that element is among its competing phases.", "A non-collinear magnetic order, of which none was calculated, may be lower.", "r²SCAN can give a metal moments that are too large, or that the real one lacks, and can choose the wrong order."], "values": {"mean_charges_e": {"Zr": 0.83, "Fe": -2.03, "Al": -1.48}, "mean_basin_volumes_Å3": {"Zr": 18.5, "Fe": 21.6, "Al": 25.1}}, "structure": {"cell": {"a": 7.952, "c": 3.332}, "sites": [["Zr", "3f", 0.3975, 0, 0], ["Zr", "3g", 0.7493, 0, 0.5], ["Fe", "1a", 0, 0, 0], ["Al", "2d", "1/3", "2/3", 0.5]], "relaxed_in": "r²SCAN", "starting_structure": "a measured one from the Crystallography Open Database"}, "ground_state": {"method": "r²SCAN", "program": "our DFT code", "energy_above_hull_meV_per_atom": 40, "magnetic_order": "antiferromagnetic"}, "run_times": {"this_property": ["Our DFT code, r²SCAN single point with Bader charges (18 atoms, 360 k-points, spin-polarised): 2.8 min on 16 vCPUs (AMD EPYC)."]}}